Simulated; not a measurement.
{"formula": "PdAu6In", "space_group": "P-6m2", "property": "electric field gradients and quadrupole couplings", "method": {"name": "r²SCAN", "program": "dft", "known_error": "These runs use's own PAW data, which differ from the ground state's."}, "notes": ["The gradients are for atoms at rest. Vzz is the tensor's principal value of largest size. A coupling is the size of eQVzz/h, for the isotope's tabulated quadrupole moment Q (Stone, IAEA, INDC(NDS)-0833, 2021). A site's number counts its element's sites in the structure's order.", "Spin–orbit coupling is left out, which can move the gradients at and beside Au and In. In our tests it moved some heavy elements' by next to nothing, and Bi's in Bi₂Se₃ by over half."], "caution": "Some of these results are doubtful; see the notes after them.", "structure": {"cell": {"a": 5.805, "c": 4.811}, "sites": [["Pd", "1a", 0, 0, 0], ["Au", "3j", 0.5009, 0.4991, 0], ["Au", "3k", 0.8353, 0.1647, 0.5], ["In", "1d", "1/3", "2/3", 0.5]], "relaxed_in": "r²SCAN", "starting_structure": "a calculated one from the Alexandria database"}, "values": {"sites": {"Pd": {"Vzz_1e21_V_per_m2": null}, "Au1": {"Vzz_1e21_V_per_m2": -5.67, "asymmetry": 0.95, "Vzz_axis": "at right angles to c (towards a neighbouring Pd)", "isotope": "197Au", "quadrupole_coupling_size_MHz": 74.9, "highest_NQR_line_MHz": 42.7}, "Au2": {"Vzz_1e21_V_per_m2": 9.15, "asymmetry": 0.37, "Vzz_axis": "at right angles to c (towards a neighbouring In)", "isotope": "197Au", "quadrupole_coupling_size_MHz": 121, "highest_NQR_line_MHz": 61.9}, "In": {"Vzz_1e21_V_per_m2": 0.95, "asymmetry": 0.0, "isotope": "115In", "quadrupole_coupling_size_MHz": 17.6, "highest_NQR_line_MHz": 2.94}}}, "ground_state": {"method": "r²SCAN", "program": "dft", "energy_above_hull_meV_per_atom": 40, "magnetic_order": "none"}, "notes_on_the_results": {"notes": ["In 10²¹ V/m², Vzz comes out as +1.02 (asymmetry 0.00) at Pd. That isn't given as a value, since it changes much with the k-points.", "At Au1, a coarser mesh of k-points changes the gradient by 8%.", "By Löwdin's projections in the DFT code, Au1's d orbitals hold 9.74 electrons, and dxy + dx²−y² − (dxz + dyz)/2 − dz² is −0.02, with z along the axis of Vzz; Au2's d orbitals hold 9.74 electrons, and dxy + dx²−y² − (dxz + dyz)/2 − dz² is +0.04, with z along the axis of Vzz. These counts move charge from anions to cations, so they compare only between sites with like neighbours, and to about 0.03 electron. A positive imbalance makes Vzz more positive, but uneven p orbitals, which aren't counted, often outweigh it.", "The gradient at Au1 and Au2 is less sure than the known error says. Those of linear gold(I) were 11 to 38% too small, and those of square-planar gold(III) up to 1.9 mm/s off, most of all where the measured one is near zero.", "At In, a coarser mesh of k-points may change the gradient by up to a quarter, or by 0.04 × 10²¹ V/m² where it is small.", "Where the asymmetry is near 1, Vzz's sign and axis say little.", "The remaining notes are on the crystal's structure and ground state.", "Another structure of this formula, one from Alexandria in space group Amm2, lies 19 meV per atom below the crystal."]}, "run_times": {"this_property": ["r²SCAN single point with electric field gradients (8 atoms, 3,332 k-points): 90 s on 4 vCPUs (Intel Xeon).", "r²SCAN single point with electric field gradients on a coarser k-mesh as a check (8 atoms, 1,573 k-points): 1.7 min on 4 vCPUs (Intel Xeon).", "r²SCAN single point (8 atoms, 891 k-points): 55 s on 4 vCPUs (Intel Xeon).", "Together these used 17 vCPU-minutes."]}}